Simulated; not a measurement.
{"subject": "Diffusion of one C adatom on Ta(110)", "series": ["Adatoms on Ta(110), in which the adatom changes", "C adatoms on metals' bcc (110) faces, in which the substrate's metal changes"], "substrate": "The cell has Ta₆₄ and one adatom, in 11.41 × 11.41 Å at 109°, and is 22.5 Å high. It was cut from the bcc crystal (a = 3.294 Å in r²SCAN+rVV10), with close-packed rows along x, and its lowest 32 atoms are held. The clean slab was relaxed in each semilocal method, also from one random shake, which found nothing lower by over 0.02 eV. No other reconstruction was tried, whatever the real face does.", "method": {"r²SCAN+rVV10": "Plane-wave PAW in the DFT code, with a cutoff of 450 eV (the middle of a smooth one), 3 × 3 k-points centred on Γ, Gaussian smearing of 0.15 eV extrapolated to zero, and a dipole correction. Sites and saddles were run without spin, unless a test of each found a lower magnetic state. Each site and saddle is converged to 0.03 eV/Å on DFT's own forces, and each saddle's DFT curvature along its path is negative or nearly zero, unless a doubt says otherwise. Forces had an SCF tolerance of 1e-6 eV an atom, which is looser than the default. Each energy had the default, and the program's search for lower electronic states.", "PBEsol": "Converged in the same way at its own lattice constant (-0.4%), with a cutoff of 420 eV. Its points began at r²SCAN+rVV10's, and it had no search of its own for other sites or paths.", "RPBE": "Converged in the same way at its own lattice constant (+1.4%), with a cutoff of 420 eV. Its points began at r²SCAN+rVV10's, and it had no search of its own for other sites or paths.", "search": "The learned potential PET-MAD-S v1.6.0, corrected to this case's 12 r²SCAN+rVV10 points, proposed the structures. From 6 unlike places it found 1 site and traced 3 paths between sites. Exchange with the surface's atoms isn't covered. Every energy here is DFT's, but which sites a saddle joins, and the stability of each point in other directions, rest on that corrected potential.", "left_out": "The energies have no zero-point or thermal part, and no spin–orbit coupling. The cell is neutral, and the surface has no defects but those named."}, "known_errors": ["Against 87 measured barriers on flat faces, mostly of metals, r²SCAN+rVV10's median error is 26% (0.08 eV), more often too high than too low, which misses our mark of 20%. Between cases that share an adatom or a substrate and differ by over 0.1 eV, it has the right order in 169 of 186 pairs, with a mean error of 47% of the mean difference. The measurements have errors too, and those of different laboratories sometimes differ severalfold. On the 67 that all three have, the median errors are 25% in r²SCAN+rVV10, 26% in PBEsol and 19% in RPBE.", "Against 26 measured adsorption energies of metal atoms, nearly all on metals, r²SCAN+rVV10's median error is 26% (0.53 eV; always guessing the measured median gives 15%), and it binds too strongly in 21. That misses our mark of 10%.", "A harder search from other starts, begun on another potential, was made for 24 random cases of this sort. It changed none of 31 barriers by over 0.03 eV, and 2 more had a value in only one of the searches. Rearranged structures are only met by chance, and it met one over 0.1 eV below the usual search's lowest in 1 of those cases. In one its lowest site was 1.6 eV (20%) higher.", "In 15 random cases on flat metals, two more layers with a finer k-mesh and more vacuum changed barriers by a mean of 0.01 eV (2% of their mean size) and at most 0.03 eV, and adsorption energies by a mean of 0.04 eV (1% or less of their mean size) and at most 0.14 eV. In 1 case the larger cell gave no barrier. In one more the two cells' lowest sites were unlike structures, 2.8 eV apart.", "In 11 random cases on flat metals, a wider cell changed barriers by a mean of 0.01 eV (3% of their mean size) and at most 0.07 eV, and adsorption energies by a mean of 0.04 eV (1% of their mean size) and at most 0.11 eV. In one more the two cells' lowest sites were unlike structures, 1.1 eV apart."], "meanings": "An adsorption energy is from the clean slab and the free atom, and is negative where the atom binds. A barrier for hopping is the highest saddle on the lowest route that was found from the adatom's lowest site to a copy of it, less that site's energy. A structure counts as rearranged, and not as a site, if an atom of the slab has left its place, or if the adatom lies over 2 Å below where it would touch the slab from above (by covalent radii).", "energies_eV": {"barrier for hopping, in the easiest direction": {"r²SCAN+rVV10": 1.695, "PBEsol": 1.663, "RPBE": 1.718}, "adsorption energy": {"r²SCAN+rVV10": -9.145, "PBEsol": -9.506, "RPBE": -8.607}}, "agreement_between_methods": ["The barrier for hopping spans 0.055 eV among these 3 methods, or 3% of their mean size.", "The adsorption energy spans 0.899 eV among these 3 methods, or 10% of their mean size.", "They agree on the sign of each energy that more than one of them gives."], "rates_per_second": {"about": "At 25, 100, 250 and 400 °C, for crossing one copy of that saddle from the site that its barrier counts from, by transition-state theory with no tunnelling or recrossing. Every method takes r²SCAN+rVV10's prefactors, which treat the adatom alone, on a held slab, as a quantum harmonic oscillator. The prefactors haven't been checked against measurements, and an error of 0.1 eV in a barrier changes a rate 49-fold at 25 °C and 5.6-fold at 400 °C.", "hopping, in the easiest direction": {"prefactor": "1.5e13, 1.4e13, 1.4e13, 1.3e13 (from vibrations of 10.3, 15.8 and 22.9 THz at the site, and 11.9 and 24.4 THz across the saddle)", "r²SCAN+rVV10": "3.4e-16, 1.8e-10, 6.4e-4, 2.7e0", "PBEsol": "1.2e-15, 5.0e-10, 1.3e-3, 4.7e0", "RPBE": "1.4e-16, 9.0e-11, 3.8e-4, 1.8e0", "fastest_over_slowest": "8.5, 5.5, 3.4, 2.6"}}, "routes_in_r²SCAN+rVV10": {"barrier for hopping, in the easiest direction": "Routes of this height span the whole plane. On the corrected potential one of them has 1 move, of 2.9 Å, and advances by (-2.9, 0.0) Å."}, "sites_and_saddles_in_r²SCAN+rVV10": {"lowest site": {"place": "a long bridge (the lattice's own site)", "nearest_neighbours_A": "2 Ta at 2.06, 2 Ta at 2.20, 1 Ta at 2.45", "height_over_the_clean_slab's_outermost_atom_A": 0.32, "most_displaced_atom_of_the_slab": "Ta, by 0.42 Å", "adatom's_Bader_charge_e": -1.86, "adatom's_Hirshfeld_moment_muB": 0.0, "change_in_the_work_function_eV": -0.03, "atoms_around_the_adatom_A": "C 0.00 0.00 0.00; Ta 1.18 1.67 -0.21; Ta -1.18 -1.67 -0.21; Ta 1.78 -1.26 -0.33; Ta -1.78 1.26 -0.33; Ta 0.00 0.00 -2.45; Ta -2.85 -0.04 -2.53; Ta -0.91 2.70 -2.53; Ta 0.92 -2.70 -2.53; Ta 2.85 0.04 -2.53; Ta -3.91 -1.35 -0.30; Ta -0.04 4.14 -0.30; Ta 3.91 1.35 -0.30; Ta 0.04 -4.14 -0.30"}, "saddle of the hop": {"energy_over_the_lowest_site_eV": 1.695, "place": "beneath the surface", "nearest_neighbours_A": "2 Ta at 1.96, 2 Ta at 2.29", "height_over_the_clean_slab's_outermost_atom_A": -0.45, "most_displaced_atom_of_the_slab": "Ta, by 0.48 Å", "adatom's_Bader_charge_e": -1.74, "adatom's_Hirshfeld_moment_muB": 0.0, "change_in_the_work_function_eV": -0.04, "adatom's_rough_share_of_the_motion_along_the_path": 0.7, "atoms_around_the_adatom_A": "C 0.00 0.00 0.00; Ta 0.70 -1.74 0.59; Ta -0.70 1.74 0.59; Ta -1.43 0.04 -1.78; Ta 1.43 -0.04 -1.78; Ta -2.31 -1.24 0.44; Ta 2.31 1.24 0.44; Ta 0.46 2.73 -1.80; Ta -0.46 -2.74 -1.80; Ta -3.48 1.41 0.49; Ta 3.48 -1.42 0.49; Ta -2.41 2.71 -1.78; Ta 2.41 -2.71 -1.78"}}, "clean_surface": {"work_function_eV": {"r²SCAN+rVV10": 4.99, "PBEsol": 4.88, "RPBE": 4.65}, "top_layer's_d_band_centre_from_the_Fermi_level_eV": {"r²SCAN+rVV10": {"Ta": 1.23}}}, "free_atom": {"moment_muB": {"r²SCAN+rVV10": 2.0, "PBEsol": 2.0, "RPBE": 2.0}}, "notes_on_the_results": {"doubts": ["The saddle of the hop lies beneath the surface."]}, "run_times": ["r²SCAN+rVV10 relaxation of a bulk metal in the DFT code (1 atoms): 12 s on 8 vCPUs (AMD EPYC).", "r²SCAN+rVV10 relaxation of a clean slab (64 atoms): 846 s on 16 vCPUs (AMD EPYC).", "search for sites and paths on the learned potential PET-MAD-S v1.6.0 (65 atoms): 115 s on 8 vCPUs (AMD EPYC).", "r²SCAN+rVV10 single points that steer the search in the DFT code, 3 runs (65 atoms): 117 to 430 s each on 16 vCPUs (Intel Xeon, Intel Xeon 6975P-C).", "search for sites and paths on the learned potential PET-MAD-S v1.6.0, corrected to the DFT points so far, 3 runs (65 atoms): 169 to 300 s each on 8 vCPUs (AMD EPYC).", "r²SCAN+rVV10 points that settle a minimum, and its search for lower states, in the DFT code (65 atoms): 2,181 s on 16 vCPUs (Intel Xeon).", "r²SCAN+rVV10 points that settle a saddle, and its search for lower states, in the DFT code (65 atoms): 2,056 s on 16 vCPUs (Intel Xeon).", "r²SCAN+rVV10 single point of a clean slab, with the search for lower states, in the DFT code (64 atoms): 767 s on 16 vCPUs (AMD EPYC).", "r²SCAN+rVV10 states of a free atom in the DFT code (1 atoms): 32 s on 8 vCPUs (AMD EPYC).", "r²SCAN+rVV10 single points for the adatom's vibrations in the DFT code, 2 runs (65 atoms): 464 to 784 s each on 16 vCPUs (Intel Xeon).", "PBEsol relaxation of a bulk metal in the DFT code (1 atoms): 8 s on 8 vCPUs (AMD EPYC).", "PBEsol relaxation of a clean slab, 2 runs (64 atoms): 30 to 420 s each on 16 vCPUs (AMD EPYC).", "PBEsol single point of a clean slab, with the search for lower states, in the DFT code (64 atoms): 391 s on 16 vCPUs (AMD EPYC).", "PBEsol states of a free atom in the DFT code (1 atoms): 39 s on 8 vCPUs (AMD EPYC).", "PBEsol points that settle a minimum, and its search for lower states, in the DFT code (65 atoms): 459 s on 16 vCPUs (Intel Xeon).", "PBEsol points that settle a saddle, and its search for lower states, in the DFT code (65 atoms): 558 s on 16 vCPUs (Intel Xeon).", "RPBE relaxation of a bulk metal in the DFT code (1 atoms): 9 s on 8 vCPUs (AMD EPYC).", "RPBE relaxation of a clean slab, 2 runs (64 atoms): 38 to 529 s each on 16 vCPUs (AMD EPYC).", "RPBE single point of a clean slab, with the search for lower states, in the DFT code (64 atoms): 413 s on 16 vCPUs (AMD EPYC).", "RPBE states of a free atom in the DFT code (1 atoms): 84 s on 8 vCPUs (AMD EPYC 9755).", "RPBE points that settle a minimum, and its search for lower states, in the DFT code (65 atoms): 1,584 s on 16 vCPUs (Intel Xeon).", "RPBE points that settle a saddle, and its search for lower states, in the DFT code (65 atoms): 820 s on 16 vCPUs (AMD EPYC)."]}